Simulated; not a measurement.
{"material": "amorphous SiO₂/largely crystalline HfO₂ with an oxide layer of 50% Ge and 50% Sr, at 3.6×10¹⁴ cations/cm²", "family": "thinner and thicker dipole layers between amorphous silica and largely crystalline hafnia", "design": {"dopant": "Sr", "codopant": "Ge", "share": 50, "cations": 4}, "added_cations_1e14_per_cm2": {"Ge": 1.81, "Sr": 1.81}, "method": "Learned potentials made this structure. NEP89 quenched the two films, and PET-MAD relaxed them, and then, with every mass set to 25 u, melted the middle of the stack at 5000 K, held it at 3200 K for 4.5 ps, cooled it to 1400 K in 9 ps and then to 100 K, and relaxed it. r²SCAN at 500 eV (PAW, Γ point, dipole correction) then relaxed it for up to 12 steps, towards 0.12 eV/Å. Atoms tagged 0 stayed where the potentials put them, and those tagged 2 moved as one body. The undoped stacks' and crystalline oxides' values were calculated beforehand in the DFT code, with the same PAW files. A threshold shift is the vacuum step of a blank, which is the same stack with a layer of HfO₂, less this stack's. The blank's layer has as many cations as this one. What HSE06 adds to the blank is taken from a blank with eight. No cell was tested for whether bonds still join the silica to the hafnia.", "check_against_measurements": "At this dose the method failed its check. With La, Al and Y, mean shifts from the blank were 0.165 V off, where predicting no shift gives 0.166, though the three came out in the measured order. From the stack with no layer, which wasn't the check's zero, they were 0.05 V off. The measured values were interpolated or scaled from other doses, and the other elements and quantities are unchecked at this one. No measured shift was compared for Ge. Measured with Sr alone, in other stacks: the most negative of five caps of unknown dose (Kirsch et al., Applied Physics Letters, 2008), whose shifts were 0.25 to 0.6 V in size (Sivasubramani et al., VLSI Symposium 2007).", "limits": "There is no silicon channel, gate metal or fixed charge, and the layer was put at the interface by hand. The potentials have no explicit long-range electrostatics. PET-MAD's energies favour large dipoles more than r²SCAN's do, so it probably exaggerates differences between layers. The slab's free faces can set its gap. The melt's height is fixed by an assumed volume for each oxide, which the added thickness mostly repeats.", "note": "This is one small glass. Its step scatters from glass to glass by 0.6 to 1.2 V, depending on the layer, so only the mean of many is a prediction. A state's shares are as the DFT code divides it among the atoms, and another division would give other shares.", "zero_of_the_shifts": "The blank only adds HfO₂ to HfO₂, which should shift nothing, yet its vacuum step lies 0.21 ± 0.05 V from that of the stack with no layer, for an unknown cause. So the zero of these shifts is unsure by about that much, and those from the blank were mostly more negative than the measured ones.", "threshold_shift_of_all_cells_V": {"mean": -0.44, "standard_error": 0.072, "cells": 128, "mean_from_the_stack_with_no_layer": -0.226}, "r2SCAN": {"vacuum_step_hafnia_less_silica_eV": -0.907, "slab_gap_eV": 4.1, "highest_filled_state_shares": {"O": 0.92, "Si": 0.02, "Hf": 0.05, "Ge": 0.0, "Sr": 0.01}, "lowest_empty_state_shares": {"O": 0.39, "Si": 0.0, "Hf": 0.61, "Ge": 0.0, "Sr": 0.0}, "threshold_shift_V": 0.222, "largest_force_left_eV_per_angstrom": 0.053, "dopants": {"Ge": {"effective_coordination_number": 4.9, "oxygen_bond_angstrom": 1.815, "share_of_its_oxygens_on_Si": 0.3, "share_of_its_oxygens_on_Hf": 0.7}, "Sr": {"effective_coordination_number": 5.45, "oxygen_bond_angstrom": 2.53, "share_of_its_oxygens_on_Si": 0.67, "share_of_its_oxygens_on_Hf": 0.75}}, "Si_O_Si_bridges": 42, "oxygens_on_one_Si": 12, "O_O_bonds": 0}, "structure_from_the_learned_potentials": {"cell_angstrom": [10.5, 10.5, 28.0], "elements": "O O O Si O Si Si Si O O O O O O Si O Si Si O O O O O O Si O Si O O Si Si Si O Si O O O Si Si O O O O O O O O Si O O O Si O Si O O O O O O Si O Si O Si O Si O Si O Si O O O O O O O Hf O O O O O O Hf Hf Hf O Hf O Hf O O Hf O O O O O O O O O O Hf O O Hf O O O O Hf O Hf Hf O O O O Hf O Hf O O Hf O O O Hf Hf O O Hf Hf Hf Hf O Hf Hf O O Hf Ge O O O O Sr Sr Ge O O", "tags": "1010001111111110011110001100010101011111001110111010111000000010011100001121121121221222111112221212112112221122111122222121122111112122222122211111111111", "positions_angstrom": [[5.006, 7.513, 11.395], [4.009, 0.845, 5.843], [9.0, 0.218, 11.824], [4.506, 9.771, 5.958], [3.148, 3.468, 6.311], [2.521, 4.906, 6.907], [3.306, 4.813, 9.826], [8.827, 2.998, 9.34], [3.529, 9.476, 11.765], [9.329, 6.925, 14.939], [8.836, 4.854, 12.308], [9.604, 8.651, 13.084], [2.183, 5.67, 10.615], [6.682, 6.156, 13.492], [8.475, 1.171, 13.05], [4.399, 2.02, 8.203], [7.486, 9.611, 6.15], [3.843, 1.899, 9.755], [9.479, 2.437, 13.104], [2.852, 0.614, 9.986], [0.875, 8.243, 15.079], [7.993, 0.663, 6.008], [10.472, 0.589, 6.393], [8.596, 8.468, 5.735], [5.162, 9.144, 11.508], [7.145, 6.15, 10.828], [9.773, 7.464, 6.291], [3.448, 8.718, 5.247], [9.188, 4.302, 8.421], [2.309, 9.772, 10.734], [3.411, 1.947, 6.906], [7.28, 5.314, 12.232], [0.634, 7.739, 5.402], [9.896, 3.625, 12.112], [2.069, 1.305, 7.564], [1.038, 9.998, 11.766], [2.246, 2.882, 16.561], [10.434, 7.542, 13.96], [0.884, 2.544, 15.773], [7.365, 2.934, 10.036], [2.666, 6.396, 6.199], [0.243, 10.16, 8.788], [9.755, 8.488, 10.443], [2.985, 3.245, 10.06], [0.904, 4.048, 12.501], [9.349, 5.873, 6.218], [5.643, 9.687, 9.994], [9.969, 9.46, 11.736], [1.798, 8.515, 9.781], [8.902, 1.745, 8.287], [5.065, 1.944, 10.813], [9.834, 4.478, 6.932], [4.813, 5.208, 10.234], [6.432, 2.625, 11.345], [9.884, 3.064, 10.572], [1.863, 9.152, 7.087], [10.144, 7.732, 7.868], [6.03, 9.548, 5.377], [9.42, 3.087, 6.127], [0.948, 4.583, 7.081], [9.185, 1.55, 6.686], [3.348, 5.159, 8.264], [5.675, 6.57, 10.279], [7.209, 9.273, 7.712], [2.166, 7.961, 5.973], [7.056, 1.666, 12.472], [0.239, 8.579, 9.156], [6.268, 4.03, 12.153], [1.078, 0.036, 7.449], [4.611, 9.432, 7.556], [5.838, 8.989, 8.51], [5.655, 7.423, 8.899], [3.066, 4.078, 18.713], [3.556, 9.017, 17.725], [1.754, 4.26, 22.701], [3.026, 0.909, 18.421], [8.439, 7.833, 18.895], [4.193, 0.751, 22.75], [9.532, 0.411, 16.338], [3.672, 6.365, 17.786], [1.789, 2.513, 20.744], [10.437, 2.247, 17.205], [1.753, 0.76, 22.697], [7.006, 7.754, 22.701], [0.648, 0.772, 19.215], [5.631, 4.254, 21.227], [0.382, 4.256, 21.225], [8.299, 6.003, 22.325], [0.523, 4.273, 18.991], [6.989, 2.408, 18.626], [6.03, 6.146, 17.128], [1.957, 5.893, 18.653], [8.247, 3.93, 18.2], [4.196, 4.253, 22.751], [5.63, 0.752, 21.228], [9.444, 0.756, 22.753], [8.828, 6.106, 17.207], [1.791, 9.504, 20.743], [0.473, 9.66, 17.153], [9.446, 4.255, 22.751], [0.782, 6.807, 12.804], [0.988, 7.75, 18.998], [9.762, 2.507, 20.935], [8.461, 0.512, 14.543], [0.848, 5.988, 17.013], [8.297, 9.502, 22.326], [9.767, 9.508, 20.937], [4.514, 2.502, 20.938], [7.33, 9.428, 18.519], [4.63, 7.563, 15.437], [7.041, 6.005, 20.742], [9.765, 6.005, 20.932], [5.452, 2.454, 17.346], [4.65, 4.429, 17.472], [5.838, 7.771, 19.028], [9.938, 4.459, 17.178], [8.296, 2.504, 22.328], [4.516, 9.502, 20.935], [7.042, 9.499, 20.744], [7.005, 4.257, 22.698], [1.755, 7.753, 22.695], [4.615, 0.435, 17.243], [1.792, 6.001, 20.739], [10.1, 7.702, 16.754], [3.283, 5.624, 13.195], [4.516, 6.002, 20.935], [0.38, 0.758, 21.228], [5.958, 0.593, 19.126], [8.587, 9.122, 16.592], [5.928, 4.328, 19.117], [1.816, 9.658, 18.633], [1.718, 2.446, 18.55], [9.447, 7.753, 22.747], [8.168, 0.857, 17.848], [0.383, 7.754, 21.223], [5.634, 7.752, 21.228], [3.047, 6.002, 22.323], [3.046, 2.504, 22.326], [4.196, 7.752, 22.751], [7.363, 6.079, 18.613], [3.047, 9.501, 22.325], [7.039, 2.503, 20.745], [7.003, 0.753, 22.698], [4.83, 5.933, 14.332], [1.818, 5.511, 12.32], [0.688, 1.109, 15.078], [4.624, 4.466, 15.509], [5.972, 9.264, 16.997], [4.061, 0.479, 15.485], [2.5, 9.904, 14.245], [7.138, 8.625, 14.575], [4.837, 7.716, 17.302], [0.041, 3.853, 15.341], [6.006, 9.538, 12.752]]}, "structure_after_r2SCAN": {"cell_angstrom": [10.5, 10.5, 28.0], "elements": "O O O Si O Si Si Si O O O O O O Si O Si Si O O O O O O Si O Si O O Si Si Si O Si O O O Si Si O O O O O O O O Si O O O Si O Si O O O O O O Si O Si O Si O Si O Si O Si O O O O O O O Hf O O O O O O Hf Hf Hf O Hf O Hf O O Hf O O O O O O O O O O Hf O O Hf O O O O Hf O Hf Hf O O O O Hf O Hf O O Hf O O O Hf Hf O O Hf Hf Hf Hf O Hf Hf O O Hf Ge O O O O Sr Sr Ge O O", "tags": "1010001111111110011110001100010101011111001110111010111000000010011100001121121121221222111112221212112112221122111122222121122111112122222122211111111111", "positions_angstrom": [[5.15, 7.41, 11.403], [4.009, 0.845, 5.843], [9.062, 0.142, 11.815], [4.506, 9.771, 5.958], [3.148, 3.468, 6.311], [2.521, 4.906, 6.907], [3.394, 4.778, 9.806], [8.879, 2.983, 9.335], [3.608, 9.342, 11.696], [9.607, 6.737, 14.854], [8.987, 4.771, 12.159], [9.782, 8.609, 13.113], [2.322, 5.676, 10.591], [6.944, 6.155, 13.366], [8.57, 1.12, 13.031], [4.399, 2.02, 8.203], [7.486, 9.611, 6.15], [3.902, 1.88, 9.769], [9.578, 2.381, 13.04], [2.936, 0.582, 9.995], [1.197, 8.023, 14.92], [7.993, 0.663, 6.008], [10.472, 0.589, 6.393], [8.596, 8.468, 5.735], [5.25, 9.053, 11.494], [7.262, 6.063, 10.693], [9.773, 7.464, 6.291], [3.448, 8.718, 5.247], [9.188, 4.302, 8.421], [2.386, 9.721, 10.697], [3.411, 1.947, 6.906], [7.453, 5.267, 12.114], [0.634, 7.739, 5.402], [10.04, 3.529, 12.024], [2.069, 1.305, 7.564], [1.136, 9.96, 11.738], [2.651, 2.566, 16.328], [10.641, 7.419, 13.859], [1.264, 2.296, 15.562], [7.445, 2.93, 10.082], [2.666, 6.396, 6.199], [0.243, 10.16, 8.788], [9.831, 8.448, 10.458], [3.045, 3.224, 10.077], [1.054, 3.938, 12.383], [9.349, 5.873, 6.218], [5.693, 9.661, 10.0], [10.078, 9.418, 11.747], [1.848, 8.507, 9.712], [8.902, 1.745, 8.287], [5.138, 1.931, 10.814], [9.834, 4.478, 6.932], [4.925, 5.132, 10.161], [6.504, 2.593, 11.372], [10.006, 2.954, 10.494], [1.863, 9.152, 7.087], [10.144, 7.732, 7.868], [6.03, 9.548, 5.377], [9.42, 3.087, 6.127], [0.948, 4.583, 7.081], [9.185, 1.55, 6.686], [3.348, 5.159, 8.264], [5.769, 6.503, 10.225], [7.209, 9.273, 7.712], [2.166, 7.961, 5.973], [7.132, 1.625, 12.491], [0.27, 8.573, 9.146], [6.364, 4.023, 12.164], [1.078, 0.036, 7.449], [4.611, 9.432, 7.556], [5.838, 8.989, 8.51], [5.655, 7.423, 8.899], [3.492, 3.828, 18.452], [3.976, 8.786, 17.557], [2.215, 4.016, 22.502], [3.454, 0.666, 18.227], [8.873, 7.614, 18.7], [4.654, 0.507, 22.552], [9.905, 0.198, 16.168], [4.109, 6.132, 17.647], [2.25, 2.269, 20.545], [10.844, 2.009, 17.003], [2.214, 0.516, 22.498], [7.466, 7.51, 22.503], [1.08, 0.542, 19.017], [6.091, 4.01, 21.029], [0.843, 4.012, 21.026], [8.76, 5.759, 22.126], [0.958, 4.025, 18.787], [7.42, 2.181, 18.437], [6.457, 5.92, 16.93], [2.376, 5.644, 18.446], [8.672, 3.678, 17.997], [4.656, 4.009, 22.553], [6.091, 0.508, 21.03], [9.904, 0.511, 22.554], [9.27, 5.862, 17.091], [2.252, 9.26, 20.544], [0.887, 9.452, 16.973], [9.907, 4.011, 22.552], [0.843, 6.72, 12.596], [1.398, 7.506, 18.785], [10.223, 2.263, 20.736], [8.629, 0.447, 14.509], [1.268, 5.753, 16.81], [8.758, 9.258, 22.128], [10.228, 9.264, 20.739], [4.975, 2.258, 20.739], [7.761, 9.2, 18.329], [4.956, 7.351, 15.295], [7.501, 5.761, 20.543], [10.226, 5.761, 20.733], [5.895, 2.23, 17.135], [5.089, 4.194, 17.253], [6.277, 7.539, 18.832], [10.361, 4.224, 16.982], [8.757, 2.26, 22.129], [4.976, 9.258, 20.736], [7.502, 9.255, 20.545], [7.466, 4.013, 22.499], [2.216, 7.509, 22.496], [5.044, 0.222, 17.06], [2.252, 5.757, 20.54], [10.491, 7.483, 16.66], [3.368, 5.533, 13.187], [4.976, 5.758, 20.736], [0.84, 0.514, 21.029], [6.39, 0.36, 18.929], [8.982, 8.919, 16.43], [6.359, 4.095, 18.916], [2.237, 9.423, 18.441], [2.144, 2.195, 18.33], [9.908, 7.509, 22.549], [8.608, 0.638, 17.708], [0.843, 7.51, 21.024], [6.094, 7.508, 21.029], [3.507, 5.758, 22.125], [3.506, 2.26, 22.127], [4.656, 7.508, 22.553], [7.779, 5.834, 18.422], [3.508, 9.257, 22.127], [7.5, 2.259, 20.546], [7.463, 0.509, 22.499], [5.069, 5.776, 14.128], [1.934, 5.426, 12.27], [1.0, 0.879, 14.841], [4.986, 4.299, 15.294], [6.379, 9.034, 16.815], [4.476, 0.27, 15.316], [2.857, 9.69, 14.176], [7.385, 8.493, 14.468], [5.245, 7.486, 17.142], [0.461, 3.63, 15.144], [6.072, 9.464, 12.744]]}, "run_times": ["melt and quench of 2 cells with the learned potential PET-MAD, 64 runs (154 atoms): 1,842 to 5,367 s each on 4 vCPUs (AMD EPYC, Intel Xeon).", "r²SCAN relaxation, 128 runs (154 atoms): 109 to 813 s each on 16 vCPUs (AMD EPYC, Intel Xeon).", "HSE06 single point, 4 runs (154 atoms): 447 to 645 s each on 16 vCPUs (AMD EPYC)."]}